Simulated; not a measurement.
{"formula": "Ca4Ir6O19", "space_group": "I23", "property": "Mössbauer parameters", "of": {"nucleus": "193Ir"}, "method": {"name": "r²SCAN", "program": "dft", "known_error": "These runs use the DFT code's usual PAW data, as the ground state did."}, "notes": ["The hyperfine field rests on the calculated magnetic order, leaves out its orbital and dipolar parts, which can be as large, and isn't given as a value. It has hardly been tested at this nucleus, and may be several times off.", "Spin–orbit coupling is left out, which can move the gradients at and beside Ir. In our tests it moved some heavy elements' by next to nothing, and Bi's in Bi₂Se₃ by over half.", "The gradients are those of the magnetic state, whose order, uneven filling of the orbitals or slight distortion can give a site a gradient or an asymmetry that the structure's symmetry forbids.", "The gradient at Ir depends on how its open d shell is filled, which spin–orbit coupling, left out here, can change. In our tests on four salts of Fe with nearly degenerate d orbitals, the splittings were mostly 1.6 to 3 times too large.", "The remaining notes are on the crystal's structure and ground state.", "Without a U, r²SCAN can turn an insulating oxide or halide with moments into a metal.", "The magnetic orders were compared without spin–orbit coupling, which is strong on Ir, and can change which is lowest.", "r²SCAN can give a metal moments that are too large, or that the real one lacks, and can choose the wrong order."], "caution": "The crystal's structure or ground state is in some doubt; see the notes after the results.", "structure": {"cell": {"a": 9.075}, "sites": [["Ca", "8c", 0.1429, 0.1429, 0.1429], ["Ir", "12e", 0.1645, 0.5, 0], ["O", "2a", 0, 0, 0], ["O", "12d", 0.3574, 0, 0], ["O", "24f", 0.0052, 0.2862, 0.3263]], "relaxed_in": "r²SCAN", "starting_structure": "a calculated one from the Alexandria database"}, "values": {"sites": {"Ir": {"isomer_shift_mm_per_s": 0.03, "quadrupole_splitting_mm_per_s": -1.87, "Vzz_1e21_V_per_m2": -12.1, "asymmetry": 0.08, "Vzz_axis": "along ⟨100⟩", "contact_hyperfine_field_T": null}}}, "ground_state": {"method": "r²SCAN", "program": "dft", "energy_above_hull_meV_per_atom": 36, "magnetic_order": "antiferromagnetic"}, "notes_on_the_results": {"notes": ["The parameters are for atoms at rest. Velocities are for the γ ray of 73 keV. The splitting has the sign of eQVzz, for the ground level's tabulated quadrupole moment Q of +751 mb (Stone, IAEA, INDC(NDS)-0833, 2021).", "At Ir the calculation gives a contact hyperfine field of size 49.5 T.", "By Löwdin's projections in the DFT code, Ir's d orbitals hold 6.79 electrons, and dxy + dx²−y² − (dxz + dyz)/2 − dz² is −0.30, with z along the axis of Vzz. These counts move charge from anions to cations, so they compare only between sites with like neighbours, and to about 0.03 electron. A positive imbalance makes Vzz more positive, but uneven p orbitals, which aren't counted, often outweigh it.", "The isomer shift is against Ir metal, from the density at the nucleus by a straight line that is fitted to the measured shifts of 7 sites. So few sites make the known error itself unsure, and five of them are complex ions, which we calculated in salts of our own choice.", "The remaining notes are on the crystal's structure and ground state.", "By the formula's charges, its Ir has four 5d electrons, and in an octahedron spin–orbit coupling usually leaves such an ion with no moment (J = 0). So the real crystal may well have no moments on Ir, and no order of them. In our tests K₂OsBr₆ and Ba₂YIrO₆ kept their moments even with the coupling, though both are really non-magnetic (Warzanowski et al., doi:10.1103/PhysRevB.108.125120, 2023; and Hammerath et al., arXiv:1707.06027, 2017).", "We don't give the band gap with spin–orbit coupling, which is in doubt."]}, "run_times": {"this_property": ["r²SCAN single point with electric field gradients (58 atoms, 128 k-points, spin-polarised): 2.6 min on 16 vCPUs (Intel Xeon).", "r²SCAN single point with electric field gradients on a coarser k-mesh as a check (58 atoms, 5×5×5 k-mesh, spin-polarised): 2.1 min on 16 vCPUs (Intel Xeon).", "r²SCAN single point (58 atoms, 128 k-points, spin-polarised): 1.9 min on 16 vCPUs (AMD EPYC).", "Together these used 1.8 vCPU-hours."]}}